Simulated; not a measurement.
{"title": "A matched pair for the selective deposition of Mo: Mo(CO)₆, with HCOOH as the inhibitor, on Mo(110) and on Si₃N₄", "precursor": "Mo(CO)₆ [hexacarbonylmolybdenum]", "inhibitor": "HCOOH [formic acid]", "co-reactant": "H₂ [hydrogen]", "series": ["Selective deposition: Mo(CO)₆ [hexacarbonylmolybdenum], after each inhibitor, on two surfaces. The first is bare Mo(110), and the second is amorphous Si₃N₄ with 4.3 NH₂ and 4.3 NH per nm²"], "method": "Plane-wave PAW DFT, on periodic slabs. Learned potentials quenched any glass and proposed the poses and paths, and r²SCAN+rVV10 refined the lowest, so it gives the structures, bond lengths and charges. The other functionals' energies are single points on those structures, with hybrids only where the slab has a gap. A lower pose or path may exist, and only a few sorts of first reaction were searched. On a layer those were up to three sorts at what is left of the surface, and one attack on the inhibitor.", "known_errors": "Such calculations failed our test of whether they predict a measured selectivity. A kinetic rule, which we fixed beforehand, turned their energies into a call of growth on one surface, on the other, or with no selectivity. It was right for 22 of 50 published cases (44%), where always saying “no selectivity” is right for 25. Of the 25 selective cases it got 6 and had 3 backwards, and it called 9 of the other 25 selective. Where all the functionals agreed it was right for 19 of 38. On 24 further cases it got 11, as does that same guess. This tests the slabs, the energies and that rule together, and says nothing of any one energy's accuracy. The simpler comparisons of rates that are given here weren't tested themselves, and neither they nor the methods' agreement should be read as a forecast of whether or where a film grows. Each surface is one small, ideal patch, which is taken to stay as it is. A rate is that of the most reactive site that was found, however scarce, so a face with few such sites can seem as reactive as one with many. Steps, grain boundaries, dirt, later reactions, the precursor's decomposition in the gas and the growth of nuclei are left out, so a ratio of first steps' rates isn't a film's selectivity. This method's transition states missed our check against measurements: r²SCAN+rVV10 put 18 of 19, mostly of small molecules on silicon and metals, lower against the gas than experiments do, and was off by 0.38 eV on average (76% of their mean size, or 3.7 decades in a rate at 250 °C), and rev-vdW-DF2 by 0.30 eV (59%). A second check judged r²SCAN+rVV10's mean errors by pass marks that we fixed beforehand. Its measurements are mostly of small molecules, and its desorptions mostly of weakly bound ones, near 200 K. The 55 free-energy barriers to desorption from metals were 22% off, mostly too high, which passes, but is no better than guessing one value for all (rev-vdW-DF2 was 30% off, mostly too low, and misses). Without Au and Ag r²SCAN+rVV10's error is 32%, which would miss. The 31 on bare oxides and graphite were 18% off, which passes (rev-vdW-DF2 was 29% off, and misses). The 20 prefactors of desorption were 1.5 decades off, mostly too high, which only just passes, but is no better than guessing one value for all. The 16 free-energy barriers to a first reaction on metals were 26% off, mostly too low, which misses (rev-vdW-DF2 was 26% off, mostly too low, and misses). The 14 free-energy barriers to a layer's decomposition on metals were 51% off, mostly too high, which misses, and is no better than guessing one value for all (rev-vdW-DF2 was 50% off, and misses). The worst was four times too high, in a perfect layer that left its fragments no free site, and 3 more layers gave no value. The 10 chances that a precursor reacts at a collision were 4.2 decades off, too high in 8, which misses, and is no better than guessing one value for all (rev-vdW-DF2 was 4.0 decades off, too high in 8, and misses). About half of those references are our estimates from the dose that saturates a face, whereas the calculation is for its best site. The 12 chances that H₂ or CH₄ reacts at a collision with a metal were 1.6 decades off, too high in 12, which passes (rev-vdW-DF2 was 1.0 decades off, too high in 10, and passes). The 43 full layers' densities were 27% off, which misses. On metals the outcome was right for 42 of 43 molecules that react on heating, and 18 of 27 that leave whole, which misses. Another 5 of its slowest cases hadn't ended. No rate was checked for a precursor of Mo, Ru or Hf, on a native oxide, or for any precursor on a layer. The Si₃N₄ slab isn't in its lowest form. The values here count from the slab as it was prepared, unless they say otherwise.", "definitions": "Energies are electronic ones, in eV, with no zero-point term. A binding energy, a top and a reaction energy count from the surface and the molecule apart, and are negative where they lie lower. A reaction's top is its highest saddle, or what stands in for one, and its products may lie higher still. Its barrier is that top above the whole molecule's bound state, as it's given. No barrier was searched between that state and the gas or a path's start, so the desorption barrier is taken as the binding's size. A reaction's values are those of the site where its path was followed, and its product may lie lower at another. A table of the fastest reaction's rates takes each method's own fastest at each temperature. But on a layer each reaction's way in from the gas was followed too, and gives the top where it's the harder step. A layer's loss counts from the intact layer, with any co-reactant apart. It's that of one of the better-held molecules, so a weaker one may go sooner, and the last ones later. A method that has no value for it is given r²SCAN+rVV10's in the fates. Those and the uptakes are a freshly dosed layer's, before any co-reactant. A star marks what is bound to the surface, and ·H a molecule or ligand that has taken up a hydrogen.", "rates": {"about": "Rates are by transition-state theory, from each named method's energies on r²SCAN+rVV10's structures, with a value for each temperature. The spread is the range of the methods' logarithms. rev-vdW-DF2 and optB88-vdW are close kin, so their agreement shows little. Gases are ideal, with their translation, rigid rotation, symmetry number and spin. Calculated vibrations are r²SCAN+rVV10's harmonic ones, of the whole molecule and of the surface's light atoms that it engages. A small imaginary one counts as real, and any under 50 cm⁻¹ is raised to that. Estimated vibrations come from a rule of ours, which turns a gas's rigid motions into soft vibrations and is fitted to calculated ones, so their prefactors are only typical ones. On 919 calculated states, most of them outside that fit, it misses the free energy's thermal part by 12% on average (about 13-fold in a rate at 280 °C), and by far more with bulky ligands, so it's shifted to match a like calculated state where there is one. For a bulky precursor that is bonded or reacting on an insulator's layer, that shift instead comes from fits of ours to how tightly its structure is held, made on about 4,000 calculated states. With each face left out in turn, they miss those states' thermal part by 5% on average (about threefold in a rate at 250 °C). They're less sure in the most crowded states, and at a top that is no saddle. On a conductor's layer the same fits are used, and are less sure, since they were made on insulators. They're corrected there by half of their mean miss on the clean face, for that precursor or else for others. Every site is taken to cover 0.2 nm², to match the calculated one, to ignore its neighbours and to trap each molecule that strikes it while it's empty. Desorption follows from that by detailed balance. “At once” marks a constant over kT/h, about 10¹³ s⁻¹, where this theory fails and no spread is given. A reaction's rate is how fast an unreacted site is converted for good, if that were its only reaction. A product can fall back until its by-product leaves, or until a further step uses it up, which is assumed to take a second. Only the time that a site spends unreacted is counted, so a rate can exceed that step's. A layer's group that leaves as a molecule counts as lost only once it's in the gas. An H atom that splits off an arriving molecule on a metal is assumed not to return. The rate includes the wait for a molecule, so it can't exceed the collisions, and methods that all reach that limit may still differ on the barrier. Tunnelling, other conformers and a weakly bound molecule's free gliding are left out, so the spread isn't the whole error. These are single steps on an ideal face, and not rates of growth.", "celsius": [150, 250, 350], "pressures_Pa": {"precursor": 10, "inhibitor": 100, "co-reactant": 100}}, "surfaces": {"Mo(110)": {"is": "bare Mo(110)", "work_function_eV": {"r²SCAN+rVV10": 4.74}}, "Si₃N₄": {"is": "amorphous Si₃N₄ with 4.3 NH₂ and 4.3 NH per nm²", "note": "This is one patch of 1.2 nm² of one glass, whose sites differ from each other and from other patches'. Its top has tetrahedra that share an edge, which may be unusually reactive.", "slab's_band_edges_from_the_vacuum_eV": {"r²SCAN+rVV10": {"highest_filled": -4.53, "lowest_empty": -0.76}, "HSE06-D3(BJ)": {"highest_filled": -5.15, "lowest_empty": -0.75}}}}, "precursor_on_the_clean_surfaces": {"Mo(110)": {"cell": "1.12 nm², 64 atoms before the gas, 3×3 k-points and 540 eV", "doubts": ["Some of these results are doubtful; see the notes after them."], "whole_molecule": {"held_by": "9 bonds between its C and the face's Mo, 4 bonds between its Mo and the face's Mo and 5 bonds between its O and the face's Mo", "shortest_distances_Å": {"its C to the face's Mo": 2.02, "its Mo to the face's Mo": 2.69, "its O to the face's Mo": 2.12}, "its_most_stretched_bond": "Mo–C, by 22%", "bader_charge_of_the_bound_molecule_e": -3.18, "binding_energy_eV": {"r²SCAN+rVV10": -5.35, "rev-vdW-DF2": -4.77, "optB88-vdW": -4.51, "spread": "0.84 eV (16%)"}, "vibrations": "calculated", "desorption": {"log10_prefactor_per_second_at_250_C": 20.0, "log10_rate_constant_per_second": {"r²SCAN+rVV10": [-44.3, -32.0, -23.7], "rev-vdW-DF2": [-37.4, -26.4, -19.0], "optB88-vdW": [-34.3, -23.9, -16.9], "spread": [10.0, 8.1, 6.8]}}}, "fastest_reaction_by_r²SCAN+rVV10_at_250_C": {"equation": "Mo(CO)₆ → Mo(CO)₅* + CO*", "doubts": ["Some of these results are doubtful; see the notes after them."], "sort": "scission of its Mo–CO bond", "lengths_at_its_top_Å": {"Mo–C, parting": 2.7}, "bader_charge_of_the_gas's_atoms_at_its_end_e": -3.06, "barrier_eV": {"r²SCAN+rVV10": 0.04, "rev-vdW-DF2": 0.15, "optB88-vdW": 0.19, "spread": "0.15 eV"}, "top_eV": {"r²SCAN+rVV10": -5.31, "rev-vdW-DF2": -4.62, "optB88-vdW": -4.32, "spread": "0.99 eV (19%)"}, "reaction_energy_eV": {"r²SCAN+rVV10": -5.92, "rev-vdW-DF2": -5.3, "optB88-vdW": -5.03, "spread": "0.89 eV (15%)"}, "vibrations": "calculated", "log10_prefactor_per_second_at_250_C": 12.5, "notes_on_the_results": {"doubts": ["One of its bonds parts where no saddle was located, so its saddle is that of another stage.", "Its reaction energy is that of a lower form of the product, to which no way was calculated."]}}, "log10_rate_of_the_fastest_reaction_per_site_per_second": {"r²SCAN+rVV10": [4.2, 4.1, 4.1], "rev-vdW-DF2": [4.2, 4.1, 4.1], "optB88-vdW": [4.2, 4.1, 4.1], "spread": [0.0, 0.0, 0.0]}, "notes_on_the_results": {"doubts": ["The bound molecule has a bond far longer than in the gas (Mo–C, by 22%), so it's only loosely called whole."]}}, "Si₃N₄": {"cell": "1.16 nm², 105 atoms before the gas, 1×1 k-points and 540 eV", "whole_molecule": {"held_by": "1 hydrogen bond between its O and the face's H", "shortest_distances_Å": {"its O to the face's H": 2.25}, "bader_charge_of_the_bound_molecule_e": -0.04, "binding_energy_eV": {"r²SCAN+rVV10": -0.55, "rev-vdW-DF2": -0.41, "optB88-vdW": -0.62, "HSE06-D3(BJ)": -0.67, "ωB97M-V": -0.6, "spread": "0.26 eV (47%)"}, "vibrations": "calculated", "desorption": {"log10_prefactor_per_second_at_250_C": 16.8, "log10_rate_constant_per_second": {"r²SCAN+rVV10": [11.6, 12.6, "at once"], "rev-vdW-DF2": ["at once", "at once", "at once"], "optB88-vdW": [10.7, 11.9, 12.7], "HSE06-D3(BJ)": [10.1, 11.4, 12.3], "ωB97M-V": [10.9, 12.1, 12.8]}}}, "fastest_reaction_by_r²SCAN+rVV10_at_250_C": {"equation": "Mo(CO)₆ → Mo(CO)₅* + CO", "sort": "loss of its CO to the gas", "lengths_at_its_top_Å": {"Mo–C, parting": 2.66, "Mo–N, forming": 2.89}, "barrier_eV": {"r²SCAN+rVV10": 1.09, "rev-vdW-DF2": 1.07, "optB88-vdW": 1.05, "HSE06-D3(BJ)": 1.16, "ωB97M-V": 1.17, "spread": "0.12 eV (11%)"}, "top_eV": {"r²SCAN+rVV10": 0.54, "rev-vdW-DF2": 0.66, "optB88-vdW": 0.43, "HSE06-D3(BJ)": 0.49, "ωB97M-V": 0.57, "spread": "0.23 eV (43%)"}, "reaction_energy_with_the_by_product_in_the_gas_eV": {"r²SCAN+rVV10": -0.04, "rev-vdW-DF2": 0.04, "optB88-vdW": -0.15, "HSE06-D3(BJ)": -0.2, "ωB97M-V": -0.19, "spread": "0.24 eV"}, "desorption_barrier_of_the_by_product_eV": {"r²SCAN+rVV10": 0.32, "rev-vdW-DF2": 0.29, "optB88-vdW": 0.37, "HSE06-D3(BJ)": 0.35, "ωB97M-V": 0.32, "spread": "0.08 eV (25%)"}, "vibrations": "calculated", "log10_prefactor_per_second_at_250_C": 12.6}, "log10_rate_of_the_fastest_reaction_per_site_per_second": {"r²SCAN+rVV10": [-7.6, -6.2, -5.2], "rev-vdW-DF2": [-9.0, -7.4, -6.2], "optB88-vdW": [-6.2, -5.1, -4.3], "HSE06-D3(BJ)": [-6.9, -5.7, -4.8], "ωB97M-V": [-7.9, -6.4, -5.4], "spread": [2.8, 2.3, 1.9]}, "other_reactions": [{"equation": "Mo(CO)₆ → MoC₆O₆(NH₂)*, with what it took from the face in brackets", "doubts": ["Some of these results are doubtful; see the notes after them."], "r²SCAN+rVV10": {"reaction_energy_eV": -0.6}, "notes_on_the_results": {"doubts": ["Its reaction energy is that of a lower form of the product, to which no way was calculated."]}}]}}, "inhibitor_on_the_clean_surfaces": {"Mo(110)": {"cell": "1.12 nm², 64 atoms before the gas, 3×3 k-points and 540 eV", "whole_molecule": {"held_by": "1 bond between its C and the face's Mo and 3 bonds between its O and the face's Mo", "shortest_distances_Å": {"its C to the face's Mo": 2.2, "its O to the face's Mo": 2.13}, "its_most_stretched_bond": "C–O, by 18%", "bader_charge_of_the_bound_molecule_e": -1.03, "binding_energy_eV": {"r²SCAN+rVV10": -1.94, "rev-vdW-DF2": -1.69, "optB88-vdW": -1.71, "spread": "0.25 eV (13%)"}, "vibrations": "calculated", "desorption": {"log10_prefactor_per_second_at_250_C": 18.1, "log10_rate_constant_per_second": {"r²SCAN+rVV10": [-4.4, -0.1, 2.8], "rev-vdW-DF2": [-1.5, 2.3, 4.8], "optB88-vdW": [-1.8, 2.1, 4.6], "spread": [2.9, 2.4, 2.0]}}}, "fastest_reaction_by_r²SCAN+rVV10_at_250_C": {"equation": "HCOOH → CHO₂* + H*, by C–H scission", "sort": "scission of one of its C–H bonds", "lengths_at_its_top_Å": {"C–H, parting": 1.41}, "bader_charge_of_the_gas's_atoms_at_its_end_e": -1.52, "barrier_eV": {"r²SCAN+rVV10": 0.4, "rev-vdW-DF2": 0.41, "optB88-vdW": 0.49, "spread": "0.09 eV (22%)"}, "top_eV": {"r²SCAN+rVV10": -1.53, "rev-vdW-DF2": -1.28, "optB88-vdW": -1.22, "spread": "0.31 eV (20%)"}, "vibrations": "calculated", "log10_prefactor_per_second_at_250_C": 13.6}, "log10_rate_of_the_fastest_reaction_per_site_per_second": {"r²SCAN+rVV10": [5.6, 5.5, 5.5], "rev-vdW-DF2": [5.6, 5.5, 5.5], "optB88-vdW": [5.6, 5.5, 5.5], "spread": [0.0, 0.0, 0.0]}, "other_reactions": [{"equation": "HCOOH → O₂CH* + H*, by O–H scission", "doubts": ["Some of these results are doubtful; see the notes after them."], "notes_on_the_results": {"doubts": ["Its reaction energy is that of a lower form of the product, to which no way was calculated."]}}]}, "Si₃N₄": {"cell": "1.16 nm², 105 atoms before the gas, 1×1 k-points and 540 eV", "whole_molecule": {"held_by": "1 hydrogen bond between its H and the face's N and 1 hydrogen bond between its O and the face's H", "shortest_distances_Å": {"its H to the face's N": 1.51, "its O to the face's H": 1.86}, "its_most_stretched_bond": "O–H, by 10%", "bader_charge_of_the_bound_molecule_e": -0.11, "binding_energy_eV": {"r²SCAN+rVV10": -1.02, "rev-vdW-DF2": -0.95, "optB88-vdW": -1.01, "HSE06-D3(BJ)": -1.04, "ωB97M-V": -0.91, "spread": "0.13 eV (13%)"}, "vibrations": "calculated", "desorption": {"log10_prefactor_per_second_at_250_C": 17.5, "log10_rate_constant_per_second": {"r²SCAN+rVV10": [6.1, 8.3, 9.7], "rev-vdW-DF2": [7.0, 9.0, 10.4], "optB88-vdW": [6.2, 8.4, 9.8], "HSE06-D3(BJ)": [5.9, 8.1, 9.6], "ωB97M-V": [7.5, 9.4, 10.7], "spread": [1.6, 1.3, 1.1]}}}, "fastest_reaction_by_r²SCAN+rVV10_at_250_C": {"equation": "NH₂* + HCOOH → O₂CH* + NH₃", "sort": "condensation of its O–H with the face's N–H group", "lengths_at_its_top_Å": {"O–H, parting": 2.72, "H–N, forming": 1.01, "Si–O, forming": 1.72}, "barrier_eV": {"r²SCAN+rVV10": 0.91, "rev-vdW-DF2": 0.89, "optB88-vdW": 0.86, "HSE06-D3(BJ)": 1.0, "ωB97M-V": 0.86, "spread": "0.14 eV (15%)"}, "top_eV": {"r²SCAN+rVV10": -0.11, "rev-vdW-DF2": -0.06, "optB88-vdW": -0.16, "HSE06-D3(BJ)": -0.04, "ωB97M-V": -0.05, "spread": "0.12 eV (109%)"}, "reaction_energy_with_the_by_product_in_the_gas_eV": {"r²SCAN+rVV10": -0.45, "rev-vdW-DF2": -0.41, "optB88-vdW": -0.47, "HSE06-D3(BJ)": -0.42, "ωB97M-V": -0.44, "spread": "0.06 eV (13%)"}, "desorption_barrier_of_the_by_product_eV": {"r²SCAN+rVV10": 0.31, "rev-vdW-DF2": 0.27, "optB88-vdW": 0.32, "HSE06-D3(BJ)": 0.28, "ωB97M-V": 0.3, "spread": "0.05 eV (16%)"}, "vibrations": "calculated", "log10_prefactor_per_second_at_250_C": 13.5}, "log10_rate_of_the_fastest_reaction_per_site_per_second": {"r²SCAN+rVV10": [1.5, 1.5, 1.5], "rev-vdW-DF2": [1.0, 1.0, 1.1], "optB88-vdW": [2.0, 2.0, 1.9], "HSE06-D3(BJ)": [0.5, 0.8, 0.9], "ωB97M-V": [0.8, 0.9, 1.0], "spread": [1.5, 1.2, 1.0]}, "other_reactions": [{"equation": "HCOOH → O₂CH* + H*, by O–H scission, opening one of the face's Si–N bonds", "doubts": ["Some of these results are doubtful; see the notes after them."], "notes_on_the_results": {"doubts": ["At 250 °C its product mostly falls back.", "Its saddle is very loose, or another motion's."]}}]}}, "inhibitor_layers": {"Mo(110)": {"form": "a layer of CHO₂ from HCOOH, held by O–Mo bonds (HCOOH → CHO₂* + ½ H₂)", "molecules_in_the_cell": 11, "molecules_per_nm2": 7.2, "height_Å": 3.8, "bonds_to_the_face": {"O–Mo": {"for_each_molecule": 2.0, "mean_Å": 2.1}}, "share_of_the_face_hidden_from_above": 0.95, "widest_opening_from_above_Å": 0.6, "widest_opening_with_one_missing_Å": 2.1, "energy_of_adding_the_first_eV": {"r²SCAN+rVV10": -2.39, "rev-vdW-DF2": -2.19, "optB88-vdW": -2.2, "spread": "0.20 eV (8%)"}, "loss_by_heat": {"equation": "CHO₂* → H* + CO₂", "doubts": ["Some of these results are doubtful; see the notes after them."], "top_eV": {"r²SCAN+rVV10": 1.57, "rev-vdW-DF2": 1.48, "optB88-vdW": 1.57, "spread": "0.09 eV (6%)"}, "reaction_energy_with_the_by_product_in_the_gas_eV": {"r²SCAN+rVV10": 2.0, "rev-vdW-DF2": 1.82, "optB88-vdW": 1.93, "spread": "0.18 eV (9%)"}, "vibrations": "calculated", "log10_rate_per_molecule_per_second": {"r²SCAN+rVV10": [-4.9, -0.8, 1.8], "rev-vdW-DF2": [-2.9, 0.6, 2.8], "optB88-vdW": [-4.2, -0.4, 2.0], "spread": [2.0, 1.4, 1.0]}, "notes_on_the_results": {"doubts": ["A stretch of its way has no located saddle, and a higher one may lie there."]}}, "loss_by_H₂": {"equation": "CHO₂* + H₂ → HCOOH + H*", "doubts": ["Some of these results are doubtful; see the notes after them."], "top_eV": {"r²SCAN+rVV10": 1.36, "rev-vdW-DF2": 1.44, "optB88-vdW": 1.45, "spread": "0.09 eV (7%)"}, "reaction_energy_with_the_by_product_in_the_gas_eV": {"r²SCAN+rVV10": 1.76, "rev-vdW-DF2": 1.64, "optB88-vdW": 1.8, "spread": "0.16 eV (9%)"}, "vibrations": "calculated", "log10_rate_per_molecule_per_second": {"r²SCAN+rVV10": [-13.5, -10.0, -7.7], "rev-vdW-DF2": [-14.2, -10.7, -8.3], "optB88-vdW": [-14.4, -10.8, -8.4], "spread": [0.9, 0.8, 0.7]}, "notes_on_the_results": {"doubts": ["Its saddle is very loose, or another motion's."]}}}, "Si₃N₄": {"form": "a layer of CHO₂ from HCOOH, held by O–Si bonds, in place of some of the face's NH₂ (HCOOH + NH₂* → CHO₂* + NH₃)", "molecules_in_the_cell": 5, "molecules_per_nm2": 4.3, "height_Å": 1.8, "bonds_to_the_face": {"O–Si": {"for_each_molecule": 1.0, "mean_Å": 1.68}}, "hydrogen_bonds": {"the face's N–H to its O": {"for_each_molecule": 0.4, "mean_Å": 2.24}}, "share_of_the_face_hidden_from_above": 0.56, "widest_opening_from_above_Å": 4.6, "widest_opening_with_one_missing_Å": 4.5, "face's_protons_left_in_the_cell": {"N–H": 5}, "energy_of_adding_the_first_eV": {"r²SCAN+rVV10": -0.73, "rev-vdW-DF2": -0.67, "optB88-vdW": -0.75, "HSE06-D3(BJ)": -0.67, "ωB97M-V": -0.74, "spread": "0.08 eV (11%)"}, "loss_by_heat": {"equation": "CHO₂* + H* → HCOOH", "doubts": ["Some of these results are doubtful; see the notes after them."], "reaction_energy_with_the_by_product_in_the_gas_eV": {"r²SCAN+rVV10": 3.9, "rev-vdW-DF2": 3.62, "optB88-vdW": 3.76, "HSE06-D3(BJ)": 3.88, "ωB97M-V": 3.97, "spread": "0.35 eV (9%)"}, "vibrations": "calculated", "log10_rate_per_molecule_per_second": {"r²SCAN+rVV10": [-28.0, -19.3, -13.4], "rev-vdW-DF2": [-24.7, -16.7, -11.2], "optB88-vdW": [-26.4, -18.0, -12.4], "HSE06-D3(BJ)": [-27.8, -19.2, -13.3], "ωB97M-V": [-28.8, -20.0, -14.0], "spread": [4.1, 3.3, 2.8]}, "notes_on_the_results": {"doubts": ["Its energy rises all the way to its products, with no transition state.", "The layer is crowded, in that its weakest molecule gains 0.3 eV less than a lone one in r²SCAN+rVV10. Any one molecule's loss can relieve that, so a fast loss may only thin the layer."]}}, "loss_by_H₂": {"equation": "CHO₂* + H₂ → HCOOH + H*", "doubts": ["Some of these results are doubtful; see the notes after them."], "top_eV": {"r²SCAN+rVV10": 1.89, "rev-vdW-DF2": 1.84, "optB88-vdW": 1.91, "HSE06-D3(BJ)": 1.87, "ωB97M-V": 2.09, "spread": "0.25 eV (13%)"}, "reaction_energy_with_the_by_product_in_the_gas_eV": {"r²SCAN+rVV10": 1.04, "rev-vdW-DF2": 0.92, "optB88-vdW": 1.04, "HSE06-D3(BJ)": 0.92, "ωB97M-V": 1.03, "spread": "0.12 eV (12%)"}, "vibrations": "calculated", "log10_rate_per_molecule_per_second": {"r²SCAN+rVV10": [-19.8, -15.4, -12.4], "rev-vdW-DF2": [-19.2, -14.9, -12.0], "optB88-vdW": [-20.1, -15.6, -12.5], "HSE06-D3(BJ)": [-19.6, -15.2, -12.2], "ωB97M-V": [-22.3, -17.4, -14.0], "spread": [3.1, 2.5, 2.0]}, "notes_on_the_results": {"doubts": ["The layer is crowded, in that its weakest molecule gains 0.3 eV less than a lone one in r²SCAN+rVV10. Any one molecule's loss can relieve that, so a fast loss may only thin the layer."]}}}}, "precursor_on_a_full_layer": {"Mo(110)": {"note": "These take the layer as given, though r²SCAN+rVV10 doesn't show it to stay at 350 °C.", "cell": "1.54 nm², with 132 atoms in the slab and its layer, 2×2 k-points and a cutoff of 540 eV", "whole_molecule": {"held_by": "no bond or hydrogen bond, going by distances", "shortest_distances_Å": {"its C to an inhibitor's H": 2.56}, "height_of_its_Mo_above_the_undisturbed_layer's_highest_heavy_atom_Å": 4.2, "bader_charge_of_the_bound_molecule_e": -0.02, "binding_energy_eV": {"r²SCAN+rVV10": -0.39, "rev-vdW-DF2": -0.3, "optB88-vdW": -0.48, "spread": "0.18 eV (46%)"}, "vibrations": "estimated", "desorption": {"log10_rate_constant_per_second": {"r²SCAN+rVV10": ["at once", "at once", "at once"], "rev-vdW-DF2": ["at once", "at once", "at once"], "optB88-vdW": [12.0, 12.9, "at once"]}}}, "fastest_reaction_by_r²SCAN+rVV10_at_250_C": {"equation": "[CHO₂]* + Mo(CO)₆ → [CHO₂]Mo(CO)₅* + CO, where the inhibitor's group is in square brackets", "doubts": ["Its by-product was started where a simple model of dispersion holds it well, so it may bind more strongly elsewhere on the surface."], "sort": "an attack at a lone pair of the inhibitor's O", "lengths_at_its_top_Å": {"Mo–C, parting": 2.7, "Mo–O, forming": 2.62}, "barrier_eV": {"r²SCAN+rVV10": 1.73, "rev-vdW-DF2": 1.69, "optB88-vdW": 1.63, "spread": "0.10 eV (6%)"}, "top_eV": {"r²SCAN+rVV10": 1.34, "rev-vdW-DF2": 1.39, "optB88-vdW": 1.15, "spread": "0.24 eV (18%)"}, "reaction_energy_with_the_by_product_in_the_gas_eV": {"r²SCAN+rVV10": 0.86, "rev-vdW-DF2": 0.89, "optB88-vdW": 0.68, "spread": "0.21 eV (24%)"}, "desorption_barrier_of_the_by_product_eV": {"r²SCAN+rVV10": 0.22, "rev-vdW-DF2": 0.19, "optB88-vdW": 0.26, "spread": "0.07 eV (32%)"}, "vibrations": "estimated", "log10_prefactor_per_second_at_250_C": 12.1}, "log10_rate_of_the_fastest_reaction_per_site_per_second": {"r²SCAN+rVV10": [-16.2, -13.2, -11.2], "rev-vdW-DF2": [-16.8, -13.7, -11.6], "optB88-vdW": [-14.0, -11.5, -9.7], "spread": [2.8, 2.2, 1.9]}, "other_reactions": [{"equation": "Mo(CO)₆ → Mo(CO)₅* + CO*", "doubts": ["Some of these results are doubtful; see the notes after them."], "notes_on_the_results": {"doubts": ["The search moved inhibitors by up to 2.4 Å across the face, and the energies include that. No barrier to those moves was calculated, so the layer may block more than this shows."]}}]}, "Si₃N₄": {"cell": "1.16 nm², with 110 atoms in the slab and its layer, 1×1 k-points and a cutoff of 540 eV", "whole_molecule": {"held_by": "no bond or hydrogen bond, going by distances", "shortest_distances_Å": {"its O to an inhibitor's H": 2.36}, "height_of_its_Mo_above_the_undisturbed_layer's_highest_heavy_atom_Å": 1.9, "bader_charge_of_the_bound_molecule_e": -0.01, "binding_energy_eV": {"r²SCAN+rVV10": -0.56, "rev-vdW-DF2": -0.46, "optB88-vdW": -0.71, "HSE06-D3(BJ)": -0.63, "ωB97M-V": -0.62, "spread": "0.25 eV (45%)"}, "vibrations": "estimated", "desorption": {"log10_prefactor_per_second_at_250_C": 16.4, "log10_rate_constant_per_second": {"r²SCAN+rVV10": [11.0, 12.1, 12.8], "rev-vdW-DF2": [12.2, "at once", "at once"], "optB88-vdW": [9.3, 10.7, 11.6], "HSE06-D3(BJ)": [10.2, 11.4, 12.2], "ωB97M-V": [10.4, 11.6, 12.3], "spread": [2.9, null, null]}}}, "log10_rate_of_the_fastest_reaction_per_site_per_second": {"r²SCAN+rVV10": [-9.7, -7.8, -6.4], "rev-vdW-DF2": [-11.1, -8.9, -7.4], "optB88-vdW": [-7.9, -6.4, -5.4], "HSE06-D3(BJ)": [-9.3, -7.5, -6.3], "ωB97M-V": [-9.3, -7.4, -6.1], "spread": [3.2, 2.5, 2.0]}, "other_reactions": [{"equation": "Mo(CO)₆ → Mo(CO)₅* + CO", "doubts": ["Some of these results are doubtful; see the notes after them."], "r²SCAN+rVV10": {"reaction_energy_with_the_by_product_in_the_gas_eV": 0.74}, "notes_on_the_results": {"doubts": ["Its saddle wasn't followed down to the reactants and the products."]}}, {"equation": "Mo(CO)₆ → MoC₆O₆(NH₂)*, with what it took from the face in brackets", "r²SCAN+rVV10": {"top_eV": 0.86, "reaction_energy_eV": -0.68}}]}}, "precursor_on_a_layer_with_one_molecule_missing": {"Mo(110)": {"note": "These take the layer as given, though r²SCAN+rVV10 doesn't show it to stay at 350 °C.", "cell": "1.54 nm², with 128 atoms in the slab and its layer, 2×2 k-points and a cutoff of 540 eV", "whole_molecule": {"held_by": "bonding of its O to the face's Mo", "shortest_distances_Å": {"its O to the face's Mo": 2.21}, "height_of_its_Mo_above_the_undisturbed_layer's_highest_heavy_atom_Å": 2.7, "bader_charge_of_the_bound_molecule_e": -0.18, "binding_energy_eV": {"r²SCAN+rVV10": -0.92, "rev-vdW-DF2": -0.67, "optB88-vdW": -0.91, "spread": "0.25 eV (27%)"}, "vibrations": "estimated", "desorption": {"log10_prefactor_per_second_at_250_C": 17.3, "log10_rate_constant_per_second": {"r²SCAN+rVV10": [6.7, 8.7, 10.1], "rev-vdW-DF2": [9.7, 11.2, 12.1], "optB88-vdW": [6.8, 8.8, 10.2], "spread": [3.0, 2.0]}}}, "fastest_reaction_by_r²SCAN+rVV10_at_250_C": {"equation": "[CHO₂]* + Mo(CO)₆ → [CHO₂]Mo(CO)₅* + CO, where the inhibitor's group is in square brackets", "sort": "an attack at a lone pair of the inhibitor's O", "lengths_at_its_top_Å": {"Mo–C, parting": 3.0, "Mo–O, forming": 3.1}, "barrier_eV": {"r²SCAN+rVV10": 1.62, "rev-vdW-DF2": 1.69, "optB88-vdW": 1.73, "spread": "0.11 eV (7%)"}, "top_eV": {"r²SCAN+rVV10": 0.7, "rev-vdW-DF2": 1.03}, "reaction_energy_with_the_by_product_in_the_gas_eV": {"r²SCAN+rVV10": 0.86, "rev-vdW-DF2": 1.12, "optB88-vdW": 0.88, "spread": "0.26 eV (30%)"}, "desorption_barrier_of_the_by_product_eV": {"r²SCAN+rVV10": 1.61, "rev-vdW-DF2": 1.62, "optB88-vdW": 1.55, "spread": "0.07 eV (4%)"}, "vibrations": "estimated", "log10_prefactor_per_second_at_250_C": 11.7}, "log10_rate_of_the_fastest_reaction_per_site_per_second": {"r²SCAN+rVV10": [-8.3, -7.2], "rev-vdW-DF2": [-13.8, -11.5], "optB88-vdW": [-11.3, -9.5, -8.2]}}, "Si₃N₄": {"cell": "1.16 nm², with 109 atoms in the slab and its layer, 1×1 k-points and a cutoff of 540 eV", "whole_molecule": {"held_by": "no bond or hydrogen bond, going by distances", "shortest_distances_Å": {"its O to the face's H": 2.3}, "height_of_its_Mo_above_the_undisturbed_layer's_highest_heavy_atom_Å": 2.1, "bader_charge_of_the_bound_molecule_e": -0.02, "binding_energy_eV": {"r²SCAN+rVV10": -0.67, "rev-vdW-DF2": -0.54, "optB88-vdW": -0.77, "HSE06-D3(BJ)": -0.7, "ωB97M-V": -0.71, "spread": "0.23 eV (34%)"}, "vibrations": "estimated", "desorption": {"log10_prefactor_per_second_at_250_C": 16.4, "log10_rate_constant_per_second": {"r²SCAN+rVV10": [9.8, 11.1, 11.9], "rev-vdW-DF2": [11.3, 12.3, 12.9], "optB88-vdW": [8.6, 10.1, 11.1], "HSE06-D3(BJ)": [9.4, 10.8, 11.7], "ωB97M-V": [9.3, 10.6, 11.6], "spread": [2.7, 2.2, 1.8]}}}, "fastest_reaction_by_r²SCAN+rVV10_at_250_C": {"equation": "[CHO₂]* + Mo(CO)₆ → [CHO₂]Mo(CO)₅* + CO, where the inhibitor's group is in square brackets", "sort": "an attack at a lone pair of the inhibitor's O", "lengths_at_its_top_Å": {"Mo–C, parting": 2.93, "Mo–O, forming": 2.71}, "barrier_eV": {"r²SCAN+rVV10": 1.28, "rev-vdW-DF2": 1.28, "optB88-vdW": 1.24, "HSE06-D3(BJ)": 1.3, "ωB97M-V": 1.28, "spread": "0.06 eV (5%)"}, "top_eV": {"r²SCAN+rVV10": 0.62, "rev-vdW-DF2": 0.74, "optB88-vdW": 0.47, "HSE06-D3(BJ)": 0.61, "ωB97M-V": 0.56, "spread": "0.27 eV (44%)"}, "reaction_energy_with_the_by_product_in_the_gas_eV": {"r²SCAN+rVV10": 0.27, "rev-vdW-DF2": 0.36, "optB88-vdW": 0.14, "HSE06-D3(BJ)": 0.21, "ωB97M-V": 0.13, "spread": "0.23 eV (85%)"}, "desorption_barrier_of_the_by_product_eV": {"r²SCAN+rVV10": 0.24, "rev-vdW-DF2": 0.22, "optB88-vdW": 0.3, "HSE06-D3(BJ)": 0.25, "ωB97M-V": 0.25, "spread": "0.08 eV (33%)"}, "vibrations": "calculated and estimated", "log10_prefactor_per_second_at_250_C": 13.3}, "log10_rate_of_the_fastest_reaction_per_site_per_second": {"r²SCAN+rVV10": [-7.3, -5.8, -4.7], "rev-vdW-DF2": [-8.8, -7.0, -5.7], "optB88-vdW": [-5.6, -4.4, -3.6], "HSE06-D3(BJ)": [-7.2, -5.7, -4.7], "ωB97M-V": [-6.7, -5.3, -4.3], "spread": [3.2, 2.6, 2.1]}, "other_reactions": [{"equation": "Mo(CO)₆ → Mo(CO)₅* + CO", "r²SCAN+rVV10": {"reaction_energy_with_the_by_product_in_the_gas_eV": 0.3}}, {"equation": "Mo(CO)₆ → MoC₆O₆(NH₂)*, with what it took from the face in brackets", "doubts": ["Some of these results are doubtful; see the notes after them."], "r²SCAN+rVV10": {"top_eV": 0.72, "reaction_energy_eV": -0.8}, "notes_on_the_results": {"doubts": ["Its saddle wasn't followed down to the reactants and the products."]}}]}}, "comparison": {"about": "These are calculated steps on ideal slabs, and no forecast of whether or where a film grows, even where the methods agree. A rule that we built on such steps called 22 of 50 published cases of selective deposition rightly (44%), where always saying “no selectivity” gets 25. What follows comes from the same states as the rates above. The precursor's uptake is how often an empty site gains it for at least a second. Where the bound molecule stays that long, every collision is assumed to count, less any that a calculated saddle before that state turns back. Otherwise it's the collisions times the chance of its likeliest reaction that leaves its central atom there. It has a range where a product can fall back or carry that atom off, or where the whole molecule, if it ignored its neighbours, would fill most sites but leaves within a second, as the further step that uses that state up takes a second or no time. Where r²SCAN+rVV10 has a by-product leave within that second, its calculated exit is the further step, and gives no range. By our own criterion the inhibitor stays where a lone molecule takes the layer's form within 100 s at 100 Pa, and then can't return to the gas within a second. A form that loses an H to a metal, or an acidic one to a bare metallic nitride's N or a metal's adsorbed O (whose hop to the metal is assumed), stays instead unless it's over 0.2 eV uphill in free energy, with that H adsorbed or gone as H₂ at 0.1 Pa, and always where we lack the H's energy. The layer is then taken to be complete, unless heat removes one of its molecules, or takes one over the top of a scission on a metal (other than a β hydrogen's), within a second, which may only thin it, and the precursor then has no rate. Nor has it where a form that wouldn't last crosses such a top, or loses one of two fragments other than H, sooner than it returns to the gas. Otherwise, where no form stays the surface is taken to be clean, though a few molecules may still break there, and where only another form does, whose layer wasn't calculated, the precursor has no rate. A layer is full by our own cut-off on what a further molecule gains, and a missing molecule's site is as it was before the inhibitor came. Further bonds, cross-links and reactions of a molecule's leftover ligands are left out, and only a few sorts of loss were searched. A form that has given off a by-product is assumed not to return, though on a hydroxylated oxide it might, by taking a neighbouring OH's proton.", "the_inhibitor's_fate": {"Mo(110)": {"r²SCAN+rVV10": ["stays", "stays", "thins or decomposes"], "rev-vdW-DF2": ["stays", "thins or decomposes", "thins or decomposes"], "optB88-vdW": ["stays", "stays", "thins or decomposes"]}, "Si₃N₄": {"r²SCAN+rVV10": ["stays", "stays", "stays"], "rev-vdW-DF2": ["stays", "stays", "stays"], "optB88-vdW": ["stays", "stays", "stays"], "HSE06-D3(BJ)": ["stays", "stays", "stays"], "ωB97M-V": ["stays", "stays", "stays"]}}, "log10_of_the_precursor's_uptake_on_Mo(110)_over_that_on_Si₃N₄": {"without the inhibitor": {"r²SCAN+rVV10": [11.8, 10.3, 9.3], "rev-vdW-DF2": [13.2, 11.5, 10.3], "optB88-vdW": [10.4, 9.2, 8.4], "spread": [2.8, 2.3, 1.9]}}, "at_250_C": {"the inhibitor": "By r²SCAN+rVV10, on Mo(110) the inhibitor stays, and on Si₃N₄ it stays. On Mo(110) heat removes a better-held molecule of the layer in very roughly 10^1 s (CHO₂* → H* + CO₂, +2.0 eV). What that leaves can differ from the calculated gap. On Mo(110) the layer's form comes from scission of its O–H bond, but a lone molecule mostly reacts by scission of one of its C–H bonds, from which no way to that form was calculated. By rev-vdW-DF2, on Mo(110) it thins or decomposes. The film's own surface is like Mo(110), so in this model further doses of the inhibitor would fare on the film as they do there.", "without the inhibitor": "By r²SCAN+rVV10, on Mo(110) the precursor binds by 5.4 eV and stays, and is assumed to be taken up at every collision, which is an upper limit, as any barrier on its way in is left out. On Mo(110) its bound state already has a bond far longer than in the gas, and so is partly reacted. On Si₃N₄ the precursor is taken up by reacting (Mo(CO)₆ → Mo(CO)₅* + CO), at about 10^-6 s⁻¹. Its calculated uptake is at least tenfold faster on Mo(110) by all 3 methods."}}, "run_times": {"about": "Measured hours of all the calculations that this pair draws on, most of which other records share. A card is a GPU.", "programs": ["dft", "dft", "PET-MAD-S 1.6.0", "dft-python", "simple-dftd3 1.7"], "r²SCAN+rVV10": {"core_hours": 1579.05}, "rev-vdW-DF2": {"core_hours": 276.88}, "optB88-vdW": {"core_hours": 305.0}, "HSE06-D3(BJ)": {"core_hours": 36.14, "card_hours": 0.1}, "ωB97M-V": {"core_hours": 102.8, "card_hours": 0.19}, "searches, and other runs": {"core_hours": 636.62, "card_hours": 0.31}}}